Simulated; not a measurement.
{"formula": "Y6WO12", "space_group": "R-3", "property": "point defect", "of": {"defect": "Mg on Y's site"}, "method": {"name": "r²SCAN supercell at one k-point, searched from several starting structures in PBEsol, corrected for its size, and set against HSE06's band edges", "program": "VASP 6.6.1, with our DFT code for the band edges and the permittivity, and pydefect 0.10.1 for the correction", "known_error": "Twenty-four acceptors' levels were 0.26 eV from measured ones on average, and mostly too deep; formation energies were 0.5 eV off for Schottky and Frenkel pairs, nearly all in halides, and a like calculation of neutral oxygen vacancies was 0.8 eV off."}, "notes": ["Charges from +1 to −1 were calculated, in a supercell of 76 atoms whose images lie 9.8 Å apart. There, at one mean-value k-point, away from Γ, VASP relaxed eight defect structures with PBEsol, and then, with r²SCAN, the best at each charge that the defect held. A relaxation stops, often at its first step in the second functional, once it is predicted to gain under 4 meV more in the first or 8 meV in the second, and that gain is counted. One that runs out of steps may have up to 50 meV left. The size correction (after Kumagai and Oba) uses a static permittivity of 17 to 25 by axis.", "This Mg has no valence electron left to give once the defect's charge is −1, so at +1 the further holes are on the host's atoms, some of which may have formed a new bond. Only the nearest neighbours are listed, so longer bonds may be left out. In such a compound of W, HSE06's gap may be too wide as well as too narrow, and the levels' depths err with it. The edges' error also passes into the formation energies of charged states, and of those with a shallow or localised carrier.", "The remaining notes are on the crystal's structure and ground state.", "In a wide-gap oxide of Ti, V, Nb, Ta, Mo or W, the gap in r²SCAN is typically 0 to 15% below the measured edge of absorption, by our tests."], "values": {"host_band_gap_eV": 4.53, "stable_charges": [1, -1], "further_charges_may_be_stable": true, "transition_levels": [{"charges": "+1/-1", "above_valence_band_eV": 1.16, "below_conduction_band_eV": 3.38}], "formation_energy_with_fermi_level_at_valence_band_top_eV": {"+1": 0.8, "0": 2.03, "-1": 3.11}, "formation_energy_with_fermi_level_in_mid_gap_eV": 0.84, "growth_for_these_energies": {"favours_the_defect": "most", "chemical_potentials_from_elements_at_0_K_eV": {"Mg": -4.85, "Y": -8.11}, "in_equilibrium_with": ["O₂ gas at 1000 K and 1 bar", "solid MgO from the Materials Project", "solid Y₂WO₆ from the Materials Project"]}, "capture_of_a_carrier": {"charge_before": 0, "captures": "electron", "zero_phonon_line_eV": 3.45, "relaxation_energy_eV": 1.37, "mean_phonon_energy_meV": 54, "huang_rhys_factor": 25.3, "classical_barrier_to_nonradiative_capture_eV": 0.79, "emission_peak_if_radiative_eV": 2.08, "emission_width_at_300_K_eV": 0.73}}, "structure": {"cell": {"a": 9.762, "c": 9.324}, "sites": [["Y", "18f", 0.0419, 0.2545, 0.6439], ["W", "3a", 0, 0, 0], ["O", "18f", 0.0318, 0.2234, 0.4002], ["O", "18f", 0.0374, 0.1824, 0.8878]], "relaxed_in": "r²SCAN", "starting_structure": "a measured one from the Crystallography Open Database"}, "ground_state": {"method": "r²SCAN", "program": "our DFT code", "energy_above_hull_meV_per_atom": 0, "magnetic_order": "none"}, "notes_on_the_results": {"notes": ["Aligned by the mean electrostatic potential, HSE06's valence-band top lies 0.75 eV below r²SCAN's, and its conduction-band bottom 0.39 eV above r²SCAN's, whose gap is 3.39 eV with the supercell's settings. These values leave out spin–orbit coupling, which narrows the ground state's gap by 0.09 eV. Unless it is said below, a deep level stays put while those edges move, so its depth changes by that edge's shift.", "The level (+1/−1) takes more than one electron at once, but there the charge 0 lies 0.07 eV higher, so near that a negative U isn't shown.", "At a charge of −1, it has 5 O at 2.01 to 2.25 Å, where Y had 6 O at 2.18 to 2.42 Å (of which 1 O is now 3.01 Å away), and lies 0.4 Å off the site. At a charge of +1, it has 5 O at 1.94 to 2.40 Å, where Y had 6 O at 2.18 to 2.42 Å (of which 1 O is now 3.09 Å away), and lies 0.6 Å off the site, and one O atom has moved 0.9 Å towards the defect's site.", "At a charge of 0 the defect can capture an electron from the conduction-band bottom, which frees 3.45 eV. The atoms then move, by 3.1 amu^½ Å in mass-weighted distance, and give 1.37 eV to phonons, so the emission peaks at 2.08 eV. Of that relaxation, 0.35 eV is the correction for the cell's size, mostly for the ions' polarisation beyond it. The motion and its forces are only those within the cell. By the forces that set off that motion, the phonons' mean energy is 54 meV, and so the Huang–Rhys factor is 25. That makes the band 0.64 eV wide at half its height in the cold, and 0.73 eV at 300 K. The two states' parabolas cross 0.79 eV up, which is the classical barrier to capture without light. Any error in HSE06's gap passes into these energies. This capture is at the level (0/−1), 1.08 eV above the valence-band top and 3.45 eV below the conduction-band bottom. That isn't among the levels above, since the state at a charge of 0 misses being stable by 0.07 eV where it comes nearest. In that state, with one unpaired electron and 81% of the atoms' spin on two O, it has 5 O at 1.99 to 2.26 Å, where Y had 6 O at 2.18 to 2.42 Å (of which 1 O is now 3.01 Å away), and lies 0.4 Å off the site. Stiff modes rule the phonons' mean energy, so the Huang–Rhys factor is a lower bound. The electron is taken from its band's edge, though by this method it first traps itself in this crystal, by 0.87 eV, which would lower the zero-phonon line by as much. In our tests in GaN, this method's emission peaks were 0.15 to 0.9 eV too low.", "O₂ is taken as no richer than at 1000 K and 1 bar, and all else is at 0 K. With the Fermi level less than 1.42 eV below the conduction-band bottom its energy is below zero, so it would form until it had pushed the Fermi level back."]}, "run_times": {"this_property": ["Our DFT code, r²SCAN single point (19 atoms, 54 k-points): 8 s on 4 vCPUs (Intel Xeon).", "Our DFT code, HSE06 single point with band energies (19 atoms, 3×3×3 k-mesh, bands at 4 k-points): 59 s on 16 vCPUs (AMD EPYC).", "Our DFT code, r²SCAN single point with band energies (19 atoms, 100 k-points, bands at 4 k-points): 12 s on 4 vCPUs (AMD EPYC).", "Our DFT code, r²SCAN DFPT Γ-point phonons, permittivity and Born charges with their ground state (19 atoms, 54 k-points, further k-points of its own for the field's response): 30 s on 16 vCPUs (AMD EPYC).", "pydefect, finite-size charge corrections, 9 runs: 2 to 3 s each on 4 vCPUs, summing to 20 s.", "Its runs, timed or not, include those on the perfect crystal, and any on an element, but not those behind its hull of competing phases."]}}